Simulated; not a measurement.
{"property": "adsorption energy", "adsorbate": "SiMe3Cl", "adsorbate_name": "chlorotrimethylsilane", "adsorbate_formula": "C3H9ClSi", "surface": "bare wurtzite ZnO(10-10)", "series": ["Adsorption of trimethylsilyl compounds, Me3SiX, on bare wurtzite ZnO(10-10), changing the group X", "Adsorption of SiMe3Cl on the bare nonpolar faces of hexagonal semiconductors, changing the compound", "Adsorption of SiMe3Cl on bare oxides, changing the oxide", "Adsorption of SiMe3Cl on wurtzite ZnO(10-10), changing how the surface is ended"], "definition": "The energy of the slab with one adsorbate, less those of the relaxed clean slab and the free adsorbate, so that a negative one means binding. It has no zero-point, thermal or spin–orbit term.", "method": "Plane-wave PAW DFT, with a dipole correction and Gaussian smearing of 0.01 eV, extrapolated to none. r²SCAN+rVV10 relaxed the slabs at a cutoff of 570 eV with the Γ point. rev-vdW-DF2, RPBE-D3, HSE06-D3 and ωB97M-V are self-consistent single points on those structures, at 510 eV (570 for ωB97M-V). D3 is the dftd3 library's, with zero damping for RPBE and Becke–Johnson damping for HSE06. The free adsorbate is in a box, at Γ, relaxed from a conformer that the learned potential OrbMol chose. The DFT code's cutoffs are the middle of a smooth edge, and its single points have its search for lower electronic states. The slab's runs have no spin, and that with the adsorbate was tested for a magnetic state.", "slab": "The slab was cut from the bulk crystal, with 4 bilayers, of which the lowest 2 are held. Its back is bare and relaxed. Its cell has 64 Zn and 64 O, and one adsorbate on one side, which is 0.75 per nm².", "search": "The learned potential PET-MAD with D3 and another learned potential proposed poses from 240 starts and 48 further moves. DFT took a few steps in 12 trials, and went on to relax 5. The search was for the whole molecule, and didn't look for its reactions, whose products may lie much lower. Starts were put in contact, so a barrier may lie between the gas and a structure here.", "known_errors": "Against 25 measured energies of small molecules on bare MgO, TiO₂ and ZnO, r²SCAN+rVV10 passed our check. It missed them by 0.12 eV on average (20% of their mean), always binding too strongly, and changes between like cases by 0.08 eV (23%). The other methods' errors in the energies were 9% in rev-vdW-DF2, 17% in RPBE-D3, 24% in HSE06-D3 and 19% in ωB97M-V. None of those adsorbates had Cl or Si, so this case counts as unchecked. In 76 adsorptions of molecules on silicon and, less often, its oxide and nitride, mostly weak ones, the mean differences from our values corrected to CCSD(T) were 8% (0.05 eV) for r²SCAN+rVV10, 10% for rev-vdW-DF2, 12% for ωB97M-V, 15% for RPBE-D3 and 17% for HSE06-D3. In 70 random cases, two searches that were at least as thorough as this one differed by over 0.05 eV in five (by up to 1.2 eV, or about 50%), and in a sixth only one of them found a minimum with the molecule whole. So a lower structure is missed in a few per cent or more. In 25 cases, 1.3 to 2 times the area moved the energy by 0.02 eV on average (1%), and 0.19 at most. In 27 cases on nine crystalline faces, a slab half as thick again moved it by 0.01 eV on average (1%) and 0.08 at most, but on rutile TiO₂(110) the thickness moved it by up to 0.3 eV (12%).", "adsorption_energy_eV": {"r²SCAN+rVV10": -0.96, "rev-vdW-DF2": -0.76, "RPBE-D3": -0.85, "HSE06-D3": -1.0, "ωB97M-V": -0.93}, "agreement": "The 5 functionals agree on the sign. They span 0.24 eV, or 25% of r²SCAN+rVV10's value.", "lower_product_from_another_start": {"about": "So in r²SCAN+rVV10 the whole adsorbate is at best metastable. The barrier to this wasn't calculated and may be high, and other products may lie lower.", "binding": "It is split into C3H9Si (bonded to the surface's O) and Cl (bonded to the surface's Zn). Within the adsorbate 1 Si–Cl bond opened.", "energy_from_the_same_zero_eV": {"r²SCAN+rVV10": -2.33, "rev-vdW-DF2": -1.97, "RPBE-D3": -2.24, "HSE06-D3": -2.39, "ωB97M-V": -2.45}}, "log10_of_the_desorption_rate_per_s": {"about": "Only an estimate, which takes the binding energy for the barrier. Its prefactor of 1e16 per second is assumed, and could be off by two or three powers of ten. Each 0.1 eV of error in the energy is about another, and r²SCAN+rVV10 mostly binds too strongly, so the true rate is probably higher, and may lie outside the range. A reaction may come first.", "150 °C": {"r²SCAN+rVV10": 5, "range_over_the_functionals": [4, 7]}, "300 °C": {"r²SCAN+rVV10": 8, "range_over_the_functionals": [7, 9]}}, "in_r²SCAN+rVV10": {"geometry": {"about": "A bond here is a distance within 0.4 Å of the sum of two covalent radii, or 0.3 Å with H.", "binding": "Its Cl is bonded to 1 Zn of the surface.", "bonds_to_the_surface": {"adsorbate Cl (which had bonds to 1 Si) to surface Zn (which had bonds to 3 O)": {"ang": [2.49], "bond_index_ICOBI": [0.14]}}, "height_of_its_lowest_Cl_over_the_outermost_O_ang": 2.23, "its_most_changed_bonds_free_and_adsorbed_ang": {"Si–Cl": [[2.081, 2.132]], "Si–C": [[1.859, 1.846], [1.859, 1.855], [1.859, 1.86]]}, "largest_move_in_the_slab_but_for_H_ang": {"Zn": 0.22}, "shortest_distance_to_its_periodic_images_ang": 6.49}, "parts_of_the_energy_eV": {"straining_the_slab": 0.11, "straining_the_adsorbate": 0.07, "between_its_periodic_images_without_the_slab": 0.0, "joining_the_two_in_those_shapes": -1.14}, "rVV10's_term_within_the_whole_eV": -0.37, "bader_charges_e": {"net_on_the_adsorbate's_atoms": 0.08, "at_its_closest_bonds_before_and_after": {"adsorbate Cl (which had bonds to 1 Si)": [-0.81, -0.76], "surface Zn (which had bonds to 3 O)": [1.25, 1.27]}}, "dipole_of_the_free_adsorbate_debye": 2.26, "shift_of_the_vacuum_level_on_adsorption_eV": -0.86, "other_relaxed_structures": [{"binding": "Its Cl is bonded to 1 Zn of the surface.", "closest_bonds": ["adsorbate Cl (which had bonds to 1 Si) to surface Zn (which had bonds to 3 O), 2.44 Å"], "energy_from_the_same_zero_eV": -0.93}, {"binding": "No atom of it is within bonding distance of the surface, and it has no ordinary hydrogen bond.", "energy_from_the_same_zero_eV": -0.79}], "structure": {"about": "In Å, from the slab's nearest atom, with z along the outward normal.", "cell_ang": [[12.903, 0.0, 0.0], [0.0, 10.392, 0.0], [0.0, 0.0, 30.0]], "adsorbate": ["Si 1.82 1.79 3.19", "C 0.34 2.40 2.26", "H -0.57 2.30 2.87", "H 0.44 3.47 2.01", "H 0.20 1.76 1.38", "C 1.91 2.50 4.91", "H 1.08 2.11 5.51", "H 2.84 2.22 5.40", "H 1.84 3.58 4.89", "C 2.00 -0.04 3.11", "H 2.83 -0.40 3.72", "H 1.08 -0.53 3.45", "H 2.19 -0.32 2.07", "Cl 3.54 2.60 2.23"], "nearest_atoms_of_the_slab": ["O 0.00 0.00 0.00", "O 3.20 -0.05 -0.02", "Zn -0.01 3.37 -0.32", "Zn 3.21 3.33 -0.14", "O -0.01 5.19 0.00", "O 1.62 2.57 -0.96", "Zn 1.61 0.60 -0.87", "Zn 3.22 -1.85 -0.39", "O -1.62 2.56 -0.97", "Zn -1.62 0.60 -0.83", "O 4.80 2.56 -0.96", "O 3.21 5.19 -0.03", "Zn -0.01 -1.81 -0.37", "Zn 1.60 5.77 -0.85", "Zn 4.81 0.60 -0.81", "O 1.59 -2.65 -0.99"]}}, "orbital_levels_from_the_vacuum_eV": {"about": "A thin slab's edges differ from a thick crystal's, and may be those of either face. An empty level within 1.2 eV of the vacuum is left out.", "r²SCAN+rVV10": {"clean_slab_over_the_whole_zone": {"highest_filled": -5.9, "lowest_empty": -4.64}, "free_adsorbate": {"highest_filled": -7.3}, "with_the_adsorbate_on_the_mesh": {"highest_filled": -5.04, "lowest_empty": -3.76, "shares_of_those_on_the_adsorbate": [0.0, 0.01]}}, "HSE06": {"clean_slab_over_the_whole_zone": {"highest_filled": -6.7, "lowest_empty": -4.16}, "free_adsorbate": {"highest_filled": -7.95}, "with_the_adsorbate_on_the_mesh": {"highest_filled": -5.89, "lowest_empty": -3.32, "shares_of_those_on_the_adsorbate": [0.0, 0.01]}}}, "runs_below": "They are those on the slab with its adsorbate, and any that ran out of memory. The references' had like inputs, and are left out with their warnings. The first steps were stopped after six on purpose, which the DFT code can call a failure.", "run_times": ["relaxations with a learned potential, and not DFT (142 atoms): 32 s on one shared H100.", "search for poses with the learned potential PET-MAD-S 1.6.0 and D3 (142 atoms): 1,298 s on 16 vCPUs (AMD EPYC).", "r²SCAN+rVV10 first steps from several poses in the DFT code, 4 runs (142 atoms): 266 to 597 s each on 8 vCPUs (AMD EPYC).", "r²SCAN+rVV10 relaxation, 5 runs (142 atoms): 39 to 365 s each on 8 vCPUs (AMD EPYC).", "r²SCAN+rVV10 single point, 4 runs (142 atoms): 186 to 275 s each on 8 vCPUs (AMD EPYC).", "rev-vdW-DF2 and RPBE single points, 2 runs (142 atoms): 66 to 85 s each on 8 vCPUs (AMD EPYC).", "HSE06 single point, 2 runs (142 atoms): 18 to 23 s each on one H200.", "ωB97M-V single point, 2 runs (142 atoms): 27 to 29 s each on one H200."]}